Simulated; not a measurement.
{"formula": "V2Mo2O11", "space_group": "R-3m", "property": "pair of antisites", "of": {"defect": "Mo and V on each other's sites", "charge": 0}, "method": {"name": "r²SCAN+rVV10 supercell, relaxed in a fixed cell", "program": "dft", "known_error": "It wasn't checked against measurement; in our tests larger cells changed it by up to 0.52 eV, and may change it by more where the two atoms aren't neighbours or leave their sites."}, "notes": ["Only the neutral defect was calculated, though in a crystal with a gap a charged one may cost less."], "caution": "The crystal's structure or ground state is in some doubt; see the notes after the results.", "values": {"energy_to_exchange_two_nearby_atoms_eV": null}, "structure": {"cell": {"a": 5.393, "c": 24.456}, "sites": [["V", "6c", 0, 0, 0.1304], ["Mo", "6c", 0, 0, 0.387], ["O", "6c", 0, 0, 0.317], ["O", "9d", 0.5, 0, 0.5], ["O", "18h", 0.1559, 0.8441, 0.0795]], "relaxed_in": "r²SCAN+rVV10", "starting_structure": "a calculated one from the Open Quantum Materials Database"}, "ground_state": {"method": "r²SCAN+rVV10", "program": "dft", "energy_above_hull_meV_per_atom": 117, "magnetic_order": "none"}, "notes_on_the_results": {"notes": ["Its energy isn't settled. One V lies 5.4 Å away, about as far as the supercell reaches, yet its bond to one O, which is 5.4 Å from the defect, goes from 1.79 to 2.08 Å. So the distortion may be that of the defect and its copies together, and a lone one's may differ. The crystal itself has a lower form, into which the defect lets it relax. With both atoms back on their own sites, the supercell of 60 atoms relaxes to 42 meV per atom under the crystal, or 2.52 eV in all. There Mo has moved furthest, by 0.93 Å, and to within 0.1 Å the space group is P1. In a supercell of 60 atoms that repeats every 10.3 Å, the calculation gave 0.86 eV for the exchange of Mo–V (3.64 Å). The swap is set against the supercell relaxed without it, which lies 2.52 eV under the undistorted crystal. A lone swap's energy in this crystal may be very different, so nothing here counts as a value. A learned potential (PET-OMat) finds the crystal itself ready to distort, as DFT does, so DFT started from the undistorted crystal. Other minima weren't looked for, and one may be lower.", "The remaining notes are on the crystal's structure and ground state.", "At its size, the gap in r²SCAN+rVV10 is typically 20 to 40% too narrow, by our tests, and can be under half the real one."]}, "run_times": {"this_property": ["The learned potential PET-OMat, relaxations of a supercell with an antisite pair (60 atoms, 1 defect position): 69 s on 16 vCPUs (AMD EPYC).", "r²SCAN+rVV10 relaxation in a fixed cell, 2 runs (60 atoms, 16 k-points): 69 s (15 steps) and 1.9 min (18 steps) on 16 vCPUs (AMD EPYC).", "r²SCAN+rVV10 single point, 4 runs (60 atoms): from 34 s (16 k-points, spin-polarised) to 82 s (4×4×4 k-mesh) on 16 vCPUs (AMD EPYC), summing to 3.8 min.", "r²SCAN+rVV10 single point, 2 runs (15 atoms): 8 s (256 k-points) and 12 s (64 k-points) on 4 vCPUs (Intel Xeon).", "Together these used 2.2 vCPU-hours.", "Its runs, timed or not, include those on the perfect crystal."]}}